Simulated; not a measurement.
{"formula": "Am2Pd3AuSi4", "space_group": "P-4m2", "property": "electric field gradients and quadrupole couplings", "method": {"name": "r²SCAN", "program": "our DFT code", "known_error": "These runs use our DFT code's usual PAW data, as the ground state did."}, "notes": ["The gradients are for atoms at rest. Vzz is the tensor's principal value of largest size. A coupling is the size of eQVzz/h, for the isotope's tabulated quadrupole moment Q (Stone, IAEA, INDC(NDS)-0833, 2021). A site's number counts its element's sites in the structure's order.", "Spin–orbit coupling is left out, which can move the gradients at and beside Am and Au. In our tests it moved some heavy elements' by next to nothing, and Bi's in Bi₂Se₃ by over half.", "The gradients are those of the magnetic state, whose order, uneven filling of the orbitals or slight distortion can give a site a gradient or an asymmetry that the structure's symmetry forbids. Where it makes a site's atoms differ, the largest is given. An NQR line leaves out the hyperfine field of that order, which would split it.", "The remaining notes are on the crystal's structure and ground state.", "Nearly all the compounds of Am from which the hull is built are copies of like elements' compounds, so a missing competing phase is likelier than usual.", "A partly filled 5f shell has several states in r²SCAN, and a calculation can end in one that is up to 0.1 eV per atom above the lowest, with another gap and another ranking of the magnetic orders. In our tests, r²SCAN's volumes for metals with moments on americium ran from 4 to 15% too large. In our tests against measurement, r²SCAN bound trivalent americium too weakly, by about 0.8 eV for each Am atom, and tetravalent by 0.4. So it can make americium divalent where it really isn't.", "The ground state's moments on americium are the spins alone, without the orbital moments that spin–orbit coupling brings. In trivalent americium, the usual kind, the orbital moment cancels the spin, so americium may really have no moment.", "DFT can miss strong correlation in the 5f bands of americium, so the real states at the Fermi level may be quite different.", "r²SCAN can give a metal moments that are too large, or that the real one lacks, and can choose the wrong order."], "caution": "Some of these results are doubtful; see the notes after them.", "values": {"sites": {"Am": {"Vzz_1e21_V_per_m2": null}, "Pd1": {"Vzz_1e21_V_per_m2": 0.48, "asymmetry": 0.0, "isotope": "105Pd", "quadrupole_coupling_size_MHz": 7.58, "highest_NQR_line_MHz": 2.28}, "Pd2": {"Vzz_1e21_V_per_m2": 0.69, "asymmetry": 0.0, "isotope": "105Pd", "quadrupole_coupling_size_MHz": 11.0, "highest_NQR_line_MHz": 3.31}, "Pd3": {"Vzz_1e21_V_per_m2": null}, "Au": {"Vzz_1e21_V_per_m2": -3.08, "asymmetry": 0.0, "Vzz_axis": "along c", "isotope": "197Au", "quadrupole_coupling_size_MHz": 40.8, "highest_NQR_line_MHz": 20.4}, "Si1": {"Vzz_1e21_V_per_m2": 1.46, "asymmetry": 0.68}, "Si2": {"Vzz_1e21_V_per_m2": 1.41, "asymmetry": 0.04}}}, "structure": {"cell": {"a": 4.213, "c": 10.044}, "sites": [["Am", "2g", 0, 0.5, 0.2486], ["Pd", "1a", 0, 0, 0], ["Pd", "1b", 0.5, 0.5, 0], ["Pd", "1c", 0.5, 0.5, 0.5], ["Au", "1d", 0, 0, 0.5], ["Si", "2g", 0, 0.5, 0.6373], ["Si", "2g", 0, 0.5, 0.8718]], "relaxed_in": "r²SCAN", "starting_structure": "a calculated one, made by putting other elements into a structure from the Materials Project or the Crystallography Open Database, with its cell estimated from like compounds, by learned potentials and a fit to DFT's volumes"}, "ground_state": {"method": "r²SCAN", "program": "our DFT code", "energy_above_hull_meV_per_atom": 0, "magnetic_order": "antiferromagnetic"}, "notes_on_the_results": {"notes": ["In 10²¹ V/m², Vzz comes out as −2.09 (asymmetry 0.97) at Am. That isn't given as a value, since the f shell may be partly filled, and this calculation can't be relied on for which of its orbitals are filled.", "In 10²¹ V/m², Vzz comes out as −0.1 (asymmetry 0.00) at Pd3. That isn't given as a value, since it changes much with the k-points.", "By Löwdin's projections in our DFT code, Au's d orbitals hold 9.52 electrons, and dxy + dx²−y² − (dxz + dyz)/2 − dz² is +0.02, with z along the axis of Vzz. These counts move charge from anions to cations, so they compare only between sites with like neighbours, and to about 0.03 electron. A positive imbalance makes Vzz more positive, but uneven p orbitals, which aren't counted, often outweigh it.", "The gradient at Pd1 and Pd2 is what is left of large parts that cancel. In our repeats of gradients over 0.3 × 10²¹ V/m² that passed our other checks, our DFT code's and VASP's sizes differed by over a quarter at 3 of 36 sites of Pd.", "The gradient at Au is less sure than the known error says. Those of linear gold(I) were 11 to 38% too small, and those of square-planar gold(III) up to 1.9 mm/s off, most of all where the measured one is near zero.", "At Pd1, Pd2, Si1 and Si2, a coarser mesh of k-points may change the gradient by up to a quarter, or by 0.04 × 10²¹ V/m² where it is small.", "Where the asymmetry is near 1, Vzz's sign and axis say little.", "The remaining notes are on the crystal's structure and ground state.", "Spin–orbit coupling takes the ground state's density of states at the Fermi level from 0.61 to 0.79 per eV per atom. So large a change may come from a sharp peak, and is then unreliable."]}, "run_times": {"this_property": ["Our DFT code, r²SCAN single point with electric field gradients (10 atoms, 2,250 k-points, spin-polarised): 4.7 min on 16 vCPUs (Intel Xeon).", "Our DFT code, r²SCAN single point with electric field gradients on a coarser k-mesh as a check (10 atoms, 1,024 k-points, spin-polarised): 3.3 min on 16 vCPUs (Intel Xeon).", "Our DFT code, r²SCAN single point (10 atoms, 486 k-points, spin-polarised): 80 s on 16 vCPUs (Intel Xeon).", "Together these used 2.5 vCPU-hours."]}}